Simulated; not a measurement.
{"formula": "PbSnS3", "space_group": "Pnma", "property": "Seebeck coefficient against doping and temperature", "of": {"carriers": "holes"}, "method": {"name": "Boltzmann equation at a constant relaxation time, on HSE06's bands with spin–orbit coupling, as our own script fitted them to its levels and r²SCAN's", "program": "The DFT code and BoltzTraP2 26.3.1", "known_error": "In our only tests with gaps over 1 eV in r²SCAN, on three oxides and TiCoSb, whose gaps reach 2.2 eV, it fell short of all 14 measured coefficients, typically by a third. Our checks add no k-points between the lines that a note describes, so a value can occasionally be off by several times what they show, above all where many bands cross near an edge, as in a supercell."}, "notes": ["Each mass is that of one parabolic band with as many holes and the same conductivity or Seebeck coefficient.", "The values without an axis are for grains of all orientations side by side.", "While one sign of carrier conducts, the coefficient depends on how the relaxation time changes with energy, and not on its length. The second set of values has scattering in proportion to the density of states, which in doped crystals missed measurements by more, nearly always falling short, and sometimes had the wrong sign.", "The highest power factor is sought among the dopings of 10¹⁷ to 10²¹ per cm³ that give the coefficient the carriers' own sign, and leave the Fermi level within 0.5 eV of the gap.", "Doping only moves the Fermi level in the static crystal's bands, which is crude at 10²¹ per cm³. Phonon drag and polarons are left out, and whether the crystal can be so doped or so heated isn't calculated."], "caution": "The crystal's structure or ground state is in some doubt; see the notes after the results.", "values": {"net_doping_per_cm3": [1e+18, 1e+19, 1e+20, 1e+21], "seebeck_coefficient_microvolt_per_K": {"300 K": [520, 324, 141, 22], "600 K": [598, 400, 206, 43], "900 K": [638, 440, 244, 67]}, "seebeck_coefficient_with_scattering_by_density_of_states_microvolt_per_K": {"300 K": [474, 281, 120, 7], "600 K": [569, 372, 183, 14], "900 K": [610, 412, 217, 26]}, "seebeck_coefficient_by_axis_microvolt_per_K": {"a": {"300 K": [512, 316, 133, 16], "600 K": [590, 393, 200, 32], "900 K": [629, 431, 235, 50]}, "b": {"300 K": [530, 334, 149, 29], "600 K": [607, 409, 214, 54], "900 K": [649, 451, 254, 82]}, "c": {"300 K": [526, 329, 142, 17], "600 K": [594, 396, 200, 36], "900 K": [630, 433, 236, 61]}}, "conductivity_over_relaxation_time_1e18_per_ohm_m_s": {"300 K": [0.042, 0.42, 3.9, 30], "600 K": [0.038, 0.38, 3.6, 28], "900 K": [0.035, 0.34, 3.4, 26]}, "conductivity_over_relaxation_time_by_axis_1e18_per_ohm_m_s": {"a": {"300 K": [0.065, 0.64, 5.6, 38], "600 K": [0.054, 0.54, 5.1, 35], "900 K": [0.048, 0.47, 4.6, 32]}, "b": {"300 K": [0.05, 0.5, 4.8, 44], "600 K": [0.048, 0.48, 4.7, 42], "900 K": [0.046, 0.46, 4.5, 39]}, "c": {"300 K": [0.013, 0.13, 1.2, 7.8], "600 K": [0.011, 0.11, 1.1, 7.4], "900 K": [0.01, 0.1, 0.99, 6.8]}}, "undoped_seebeck_coefficient_microvolt_per_K": {"900 K": -126}, "undoped_seebeck_coefficient_with_scattering_by_density_of_states_microvolt_per_K": {"900 K": 202}, "undoped_seebeck_coefficient_by_axis_microvolt_per_K": {"a": {"900 K": 552}, "b": {"900 K": -198}, "c": {"900 K": -708}}, "undoped_conductivity_over_relaxation_time_1e18_per_ohm_m_s": {"900 K": 0.00077}, "undoped_conductivity_over_relaxation_time_by_axis_1e18_per_ohm_m_s": {"a": {"900 K": 0.00062}, "b": {"900 K": 0.0011}, "c": {"900 K": 0.00059}}, "undoped_carriers_of_each_sign_per_cm3": {"900 K": 1e+16}, "fermi_level_below_the_valence_band_top_eV": {"300 K": [-0.09, -0.03, 0.05, 0.3], "600 K": [-0.24, -0.12, 0.01, 0.3], "900 K": [-0.41, -0.23, -0.03, 0.28]}, "conductivity_mass_in_electron_masses": {"300 K": [0.66, 0.67, 0.72, 0.95], "600 K": [0.75, 0.75, 0.78, 1.0], "900 K": [0.82, 0.82, 0.84, 1.1]}, "seebeck_mass_in_electron_masses": {"300 K": [1.2, 1.2, 1.2, 0.74], "600 K": [1.1, 1.1, 1.1, 0.72], "900 K": [1.0, 1.0, 1.0, 0.76]}, "highest_power_factor_over_relaxation_time_1e10_W_per_m_K2_s": {"300 K": 7.8, "600 K": 16, "900 K": 23}, "doping_at_that_power_factor_per_cm3": {"300 K": 8e+19, "600 K": 2e+20, "900 K": 2e+20}, "seebeck_coefficient_at_that_power_factor_microvolt_per_K": {"300 K": 158, "600 K": 166, "900 K": 174}, "gap_of_these_bands_eV": 1.56}, "structure": {"cell": {"a": 8.783, "b": 3.811, "c": 14.06}, "sites": [["Pb", "4c", -0.0054, 0.25, 0.1729], ["Sn", "4c", 0.1683, 0.25, 0.552], ["S", "4c", 0.0181, 0.25, 0.3947], ["S", "4c", 0.1598, 0.25, 0.9928], ["S", "4c", 0.2852, 0.25, 0.7132]], "relaxed_in": "r²SCAN+rVV10", "starting_structure": "a calculated one from the Materials Project"}, "ground_state": {"method": "r²SCAN+rVV10", "program": "dft", "energy_above_hull_meV_per_atom": 0, "magnetic_order": "none"}, "notes_on_the_results": {"notes": ["The bands are r²SCAN's, corrected by a fit to HSE06's own levels at 36 k-points. Near the edges the fit misses a point that is left out of it by about 1 meV, on average.", "The bands have a gap of 1.56 eV, against a gap of 1.19 eV in r²SCAN with spin–orbit coupling.", "The sums count the calculated bands' states within 1.2 eV of the band edges, with BoltzTraP2's limit on the Fermi function's argument (fd._FD_XMAX) set to 60. For the second set, our script finds the mean squared velocity at each energy in bins of 0.005 meV, on up to eight randomly shifted k-meshes.", "BoltzTraP2 interpolated the bands from 906 k-points that symmetry leaves distinct, and misses further points near the edges by about 1 meV. The crystal's lattice planes lie up to 14.1 Å apart, so each k-point near a band edge was put on a line of 16 across the zone, at right angles to those planes. As a check, the sums were repeated with lines of half as many, and with a Fourier series that is smoother from one line to the next, each time with other random shifts. That changes the given tables of Seebeck coefficients and conductivities by 3% or less, with a coefficient's size taken as at least 86 μV/K and at most 500.", "The undoped values hang on the gap, and the coefficient above all on the assumption that electrons and holes have the same relaxation time. At 900 K the two sets disagree even in its sign, so the bands alone don't settle it. At 900 K they hold only for a perfect crystal, since a real one's defects can outnumber so few carriers. At 300 and 600 K so few carriers cross the gap that they aren't given.", "The remaining notes are on the crystal's structure and ground state.", "Learned potentials relaxed some other structures of this formula and put them higher, and DFT didn't calculate them, so one may still be lower.", "Spin–orbit coupling narrows the gap in r²SCAN+rVV10 little, if at all. In our tests on such compounds of Pb, Bi or Po, that gap was typically 20 to 30% narrower than HSE06's, which may itself be too wide."]}, "run_times": {"this_property": ["r²SCAN single point, 2 runs (20 atoms): 19 s (20 k-points) and 36 s (84 k-points) on 4 vCPUs (AMD EPYC).", "r²SCAN single point with band energies, 3 runs (20 atoms, 20 k-points): from 9 s (bands at 30 k-points) to 20 s (bands at 92 k-points) on 16 vCPUs (AMD EPYC), summing to 40 s.", "r²SCAN single point with band energies (20 atoms, 20 k-points, bands at 18 k-points): 19 s on 4 vCPUs (AMD EPYC).", "r²SCAN+SOC single point with band energies, 9 runs (20 atoms, 20 k-points): from 12 s (bands at 6 k-points) to 69 s (bands at 51 k-points) on 16 vCPUs, summing to 5.6 min.", "Gaussian-process model of a hybrid's correction to the bands, 3 runs: 1 to 2 s each on 4 vCPUs (Intel Xeon), summing to 5 s.", "HSE06+SOC single point with band energies, 4 runs (20 atoms, 10 k-points, light settings): from 73 s (bands at 6 k-points) to 2.3 min (bands at 9 k-points) on 32 vCPUs, summing to 6.4 min.", "r²SCAN+SOC single point with band energies, 8 runs (20 atoms, 20 k-points): from 91 s (bands at 79 k-points) to 5.2 min (bands at 78 k-points) on 16 vCPUs (Intel Xeon), summing to 25 min.", "BoltzTraP2, band interpolation and Boltzmann transport, 3 runs (20 atoms, 16 bands): from 18 s (495 irreducible k-points) to 28 s (906 irreducible k-points) on 4 vCPUs (AMD EPYC), summing to 64 s.", "Together these used 12 vCPU-hours."]}}